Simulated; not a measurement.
{"conductor": "Cu (fcc)", "boundary": "Σ13 (510)[001] symmetric tilt boundary", "disorientation_deg": 22.6, "guest": "O", "series": ["The resistance that guests add to the Σ13 (510)[001] symmetric tilt boundary of Cu (fcc)", "The resistance that O adds to conductors' grain boundaries"], "method": "Landauer transmission at zero bias between two semi-infinite perfect crystals, from plane-wave PAW DFT in our DFT code, in r²SCAN, PBEsol and LAK (the meta-GGA of Lebeda, Aschebrock and Kümmel), all on one structure. The junction's potential comes from a slab of 139 atoms, with about 15 Å or more of each crystal, k-points that span 38 Å or more, a Gaussian smearing of 0.1 eV and no search for lower electronic states. Each crystal's potential comes from a bulk run of its own. The plane waves fade out smoothly around 540 eV in r²SCAN, 510 eV in PBEsol and 570 eV in LAK. The conductance per area, G, is averaged over the electrons' energies at 300 K, with the atoms at rest, and is summed over 415 inequivalent k-points in r²SCAN, which the program refined. With G₁ and G₂ the perfect crystals' ballistic conductances, the specific resistance is 1/G − (1/G₁ + 1/G₂)/2, a formula that takes the arriving electrons' directions to be randomised. 1 fΩ m² is 10⁻¹⁵ Ω m². Those sizes and methods are of the cell with 3.07 guests per nm². The clean boundary has the same cutoffs, in its own repeat.", "structure_found_by": "The clean boundary is flat, ordered and at 0 K. 1,031 trials on interatomic potentials, ranked by the learned potential PET-MAD, proposed its forms. r²SCAN relaxed the best in a periodic bicrystal, whose boundaries are about 12 Å apart, and this is the lowest that ended soundly, or the simplest that ties with it. It was then set between two perfect crystals at r²SCAN's lattice, which were held at the offset of that bicrystal's grains, and r²SCAN relaxed the 18 Å between them again, in a slab with about 7 Å or more of each. At 1.02 guests per nm², a learned potential proposed the guest's sites, r²SCAN relaxed 7 of them, and the lowest sound one was taken. Each denser cell starts from that site in a smaller repeat, with no new search, so it needn't be the lowest form at its coverage, and whether it would form wasn't calculated. Every cell was relaxed as a bicrystal with guests at one of its two boundaries, whose grains could part and slide, and then between perfect crystals as the clean one was. The guests are an ordered array, and not a random one. The dilute guest had no moment over 0.1 μB, so no cell has spin.", "tests": "On 15 ordered grain boundaries in 11 conductors, 25 Å of each crystal in the slab changed the resistance by at most 0.5%. Relaxing a region about 10 Å thicker around each of those boundaries changed its resistance by at most 2%. As a second code, SIESTA with TBtrans repeated 200 of our smaller ordered boundaries in PBEsol, on the same structures and by the same formula. Of those, 95 had a guest, and 183 were drawn at random. It gave no result on 2 more. Our DFT code's whole resistance differed from SIESTA's by a median 1.3%, and by at most 20%. In seven null tests, in which the guest was the host's own atom in a shaken supercell, the resistance came within 1.5% of the clean boundary's, and our margin for a real change is twice that. Without the refined run, what the guests add in the main method moved by a median 0.2% of the clean boundary's resistance, and by at most 3%, in 51 cells of 19 cases. A null test at copper's coherent twin was then 3.6% off, so without that run the margin is 7% at a boundary that reflects under a tenth.", "lab_check": "We found no usable measurement of what a known amount of an impurity adds to a boundary's resistance. On elemental metals' clean boundaries this method missed its lab check, as in earlier studies, since real polycrystals resisted up to several times as much.", "the_dilute_site": {"about": "In r²SCAN, PBEsol and RPBE, on r²SCAN's structures, scaled to each method's lattice, at a fixed length and at 0 K. A negative energy favours the boundary over the guest's lowest site in the bulk. In 20 tests, twice the area moved such an energy by about 0.04 eV on average (3 to 6% of the mean size), and by 0.2 eV at most. The lab check above isn't of these energies.", "sort": "an added atom", "distance_from_the_boundary's_plane_A": 0.25, "segregation_energy_eV": {"r²SCAN": -1.34, "PBEsol": -1.32, "RPBE": -1.13}}, "by_coverage": [{"guests_per_nm2": 1.02, "guests'_spacing_along_their_rows_and_between_those_A": [9.1, 10.8], "doubts": ["Some of these results are doubtful; see the notes after them."], "results": {"r²SCAN": {"specific_resistance_fOhm_m2": 0.23, "conductance_per_fOhm_m2": 0.8958, "perfect_crystal's_ballistic_conductance_per_fOhm_m2": 1.13, "percent_of_channels_reflected": 20.6, "program's_estimate_of_the_k_sum's_error_in_the_conductance_percent": 0.4}, "PBEsol": {"specific_resistance_fOhm_m2": 0.228, "conductance_per_fOhm_m2": 0.8999, "perfect_crystal's_ballistic_conductance_per_fOhm_m2": 1.13, "percent_of_channels_reflected": 20.5, "program's_estimate_of_the_k_sum's_error_in_the_conductance_percent": 0.4}, "LAK": {"specific_resistance_fOhm_m2": 0.233, "conductance_per_fOhm_m2": 0.8912, "perfect_crystal's_ballistic_conductance_per_fOhm_m2": 1.13, "percent_of_channels_reflected": 20.8, "program's_estimate_of_the_k_sum's_error_in_the_conductance_percent": 0.4}}, "clean_boundary's_specific_resistance_fOhm_m2": {"r²SCAN": 0.112, "PBEsol": 0.111, "LAK": 0.115}, "added_resistance_fOhm_m2": {"r²SCAN": 0.118, "PBEsol": 0.117, "LAK": 0.118}, "added_as_percent_of_the_clean": {"r²SCAN": 106, "PBEsol": 105, "LAK": 102}, "agreement": "All 3 methods with a value have it raise the resistance, by 102% to 106%.", "in_r²SCAN": {"guest's_neighbours_within_1.25_times_its_shortest_bonds_A": {"Cu": [1.94, 2.04, 2.07, 2.07, 2.08, 2.19]}, "widening_over_the_clean_boundary_A": 0.07, "grains'_slide_from_the_start_A": 0.03, "largest_change_in_a_distance_under_3.5_A_from_the_start_A": 0.05, "guest's_Bader_charge_e": -1.15}, "notes_on_the_results": {"doubts": ["In r²SCAN and PBEsol and LAK this cell or the clean one lacks the second, refined self-consistent run, so their difference is less sure."]}}, {"guests_per_nm2": 3.07, "guests'_spacing_along_their_rows_and_between_those_A": [3.6, 9.1], "doubts": ["Some of these results are doubtful; see the notes after them."], "results": {"r²SCAN": {"specific_resistance_fOhm_m2": 0.517, "conductance_per_fOhm_m2": 0.7131, "perfect_crystal's_ballistic_conductance_per_fOhm_m2": 1.13, "percent_of_channels_reflected": 36.9, "program's_estimate_of_the_k_sum's_error_in_the_conductance_percent": 0.4}, "PBEsol": {"specific_resistance_fOhm_m2": 0.501, "conductance_per_fOhm_m2": 0.7223, "perfect_crystal's_ballistic_conductance_per_fOhm_m2": 1.13, "percent_of_channels_reflected": 36.2, "program's_estimate_of_the_k_sum's_error_in_the_conductance_percent": 0.4}, "LAK": {"specific_resistance_fOhm_m2": 0.527, "conductance_per_fOhm_m2": 0.7067, "perfect_crystal's_ballistic_conductance_per_fOhm_m2": 1.13, "percent_of_channels_reflected": 37.3, "program's_estimate_of_the_k_sum's_error_in_the_conductance_percent": 0.4}}, "clean_boundary's_specific_resistance_fOhm_m2": {"r²SCAN": 0.112, "PBEsol": 0.111, "LAK": 0.115}, "added_resistance_fOhm_m2": {"r²SCAN": 0.405, "PBEsol": 0.39, "LAK": 0.412}, "added_as_percent_of_the_clean": {"r²SCAN": 361, "PBEsol": 350, "LAK": 357}, "agreement": "All 3 methods with a value have it raise the resistance, by 350% to 361%.", "in_r²SCAN": {"guest's_neighbours_within_1.25_times_its_shortest_bonds_A": {"Cu": [1.94, 2.07, 2.09, 2.09, 2.12, 2.17]}, "widening_over_the_clean_boundary_A": 0.21, "grains'_slide_from_the_start_A": 0.15, "largest_change_in_a_distance_under_3.5_A_from_the_start_A": 0.19, "guest's_Bader_charge_e": -1.13}, "notes_on_the_results": {"doubts": ["In r²SCAN and PBEsol and LAK this cell or the clean one lacks the second, refined self-consistent run, so their difference is less sure."]}}], "the_boundary": {"about": "In r²SCAN, for the clean boundary in the periodic bicrystal. A bond joins atoms within 3.05 Å. An atom is disturbed if its neighbours lie, as a root mean square, over a tenth of the shortest bond from their places in either grain.", "lattice_constants_A": [3.576, 3.576, 3.576], "energy_J_m2": 0.942, "excess_volume_A3_per_A2": 0.22, "repeat's_area_A2": 32.6, "the_boundary's_plane_is": "a mirror", "disturbed_atoms_per_nm2": 30.7, "net_bonds_missing_per_nm2": 6.1, "shortest_distances_A": {"bicrystal": {"Cu–Cu": 2.31}, "bulk": {"Cu–Cu": 2.53}}}, "structure_at_3.07_guests_per_nm2": {"guest's_place_among_the_atoms_between_counted_from_0": 24, "repeat_in_the_plane_A": [[3.5757, 0.0, 0.0], [0.0, 9.1162, 0.0]], "lower_crystal": {"fills_the_heights_below_A": 2.92, "vectors_A": [[-3.5757, 0.0, 0.0], [0.0, -9.1162, 0.0], [1.7878, -1.7531, 0.3506]], "atoms_A": [["Cu", 2.684, 5.44, 5.9]]}, "atoms_between_A": [["Cu", 2.684, 1.235, 3.091], ["Cu", 0.896, 8.593, 3.447], ["Cu", 2.684, 6.834, 3.805], ["Cu", 0.896, 5.089, 4.156], ["Cu", 2.684, 3.341, 4.494], ["Cu", 0.896, 1.587, 4.84], ["Cu", 2.684, 8.949, 5.186], ["Cu", 0.896, 7.188, 5.56], ["Cu", 2.684, 5.42, 5.927], ["Cu", 0.896, 3.676, 6.262], ["Cu", 2.684, 1.95, 6.588], ["Cu", 0.896, 0.213, 6.939], ["Cu", 2.684, 7.559, 7.277], ["Cu", 0.896, 5.752, 7.669], ["Cu", 2.684, 3.992, 8.073], ["Cu", 0.896, 2.305, 8.397], ["Cu", 2.684, 0.584, 8.679], ["Cu", 0.896, 7.93, 8.998], ["Cu", 2.684, 6.111, 9.317], ["Cu", 0.896, 4.304, 9.864], ["Cu", 2.684, 2.61, 10.263], ["Cu", 0.896, 0.946, 10.469], ["Cu", 2.684, 8.226, 10.677], ["Cu", 0.896, 6.484, 10.952], ["O", 0.897, 4.809, 11.926], ["Cu", 0.896, 8.459, 12.269], ["Cu", 2.684, 1.077, 12.3], ["Cu", 0.896, 2.781, 12.337], ["Cu", 2.684, 4.568, 12.977], ["Cu", 0.896, 6.332, 13.475], ["Cu", 2.684, 8.084, 13.823], ["Cu", 0.897, 0.837, 14.118], ["Cu", 2.684, 2.519, 14.364], ["Cu", 0.896, 4.19, 14.77], ["Cu", 2.684, 5.946, 15.155], ["Cu", 0.896, 7.759, 15.505], ["Cu", 2.684, 0.422, 15.859], ["Cu", 0.896, 2.147, 16.21], ["Cu", 2.684, 3.868, 16.534], ["Cu", 0.896, 5.631, 16.895], ["Cu", 2.684, 7.395, 17.243], ["Cu", 0.896, 0.034, 17.602], ["Cu", 2.684, 1.787, 17.969], ["Cu", 0.896, 3.539, 18.304], ["Cu", 2.684, 5.285, 18.644], ["Cu", 0.896, 7.04, 18.999], ["Cu", 2.684, 8.791, 19.358], ["Cu", 0.896, 1.43, 19.709], ["Cu", 2.684, 3.188, 20.061], ["Cu", 0.896, 4.938, 20.409], ["Cu", 2.684, 6.687, 20.754], ["Cu", 0.896, 8.442, 21.109], ["Cu", 2.684, 1.08, 21.463]], "upper_crystal": {"fills_the_heights_above_A": 21.637, "vectors_A": [[3.5757, 0.0, 0.0], [0.0, 9.1162, 0.0], [-1.7878, 1.7531, 0.3506]], "atoms_A": [["Cu", 0.896, 3.533, 18.306]]}}, "run_times": ["r²SCAN relaxation between two leads, in our DFT code (92 atoms): 11 s on one H200.", "r²SCAN relaxation of a bicrystal and its third vector, in our DFT code, 2 runs (204 to 205 atoms): 13 to 19 s each on one H100.", "r²SCAN relaxation between two leads, in our DFT code (277 atoms): 39 s on one H100.", "r²SCAN transmission in our DFT code, 3 runs (138 to 415 atoms): 93 to 807 s each on one H100.", "PBEsol transmission in our DFT code, 3 runs (138 to 415 atoms): 113 to 617 s each on one H100.", "LAK transmission in our DFT code, 3 runs (138 to 415 atoms): 120 to 898 s each on one H100.", "r²SCAN relaxation of a bicrystal and its third vector, in our DFT code, 2 runs (68 to 69 atoms): 79 to 323 s each on 16 vCPUs (Intel Xeon).", "r²SCAN relaxation between two leads, in our DFT code (93 atoms): 249 s on 32 vCPUs (AMD EPYC 9755)."]}